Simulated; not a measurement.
{"material": "amorphous SiO₂/largely crystalline HfO₂ with an oxide layer of 50% Ag and 50% Tl", "family": "dipole layers between amorphous silica and largely crystalline hafnia", "design": {"dopant": "Ag", "codopant": "Tl", "share": 50}, "added_cations_1e14_per_cm2": {"Ag": 3.63, "Tl": 3.63}, "method": "Learned potentials made this structure. NEP89 quenched the two films, and PET-MAD relaxed them, and then, with every mass set to 25 u, melted the middle of the stack at 5000 K, held it at 3200 K for 4.5 ps, cooled it to 1400 K in 9 ps and then to 100 K, and relaxed it. r²SCAN at 500 eV (PAW, Γ point, dipole correction) then relaxed it for up to 12 steps, towards 0.12 eV/Å. Atoms tagged 0 stayed where the potentials put them, and those tagged 2 moved as one body. The undoped stacks' and crystalline oxides' values were calculated beforehand in the DFT code, with the same PAW files. A threshold shift is the vacuum step of a blank, which is the same stack with a layer of HfO₂, less this stack's.", "check_against_measurements": "This method missed its check: for six elements, differences between mean shifts were 0.32 V off, where 0.25 was allowed and predicting no change gives 0.44. That supports a large change's direction, and not its size. The other quantities are unchecked. No measured shift was compared for Ag. No measured shift was compared for Tl.", "limits": "There is no silicon channel, gate metal or fixed charge, and the layer was put at the interface by hand. The potentials have no explicit long-range electrostatics. PET-MAD's energies favour large dipoles more than r²SCAN's do, so it probably exaggerates differences between layers. The slab's free faces can set its gap. The melt's height is fixed by an assumed volume for each oxide, which the added thickness mostly repeats.", "note": "This is one small glass. Its step scatters from glass to glass by 0.6 to 1.2 V, depending on the layer, so only the mean of many is a prediction. A state's shares are as the DFT code divides it among the atoms, and another division would give other shares.", "zero_of_the_shifts": "The blank only adds HfO₂ to HfO₂, which should shift nothing, yet its vacuum step lies 0.26 ± 0.05 V from that of the stack with no layer, for an unknown cause. So the zero of these shifts is unsure by about that much, and those from the blank were mostly more negative than the measured ones.", "threshold_shift_of_all_cells_V": {"mean": -0.949, "standard_error": 0.081, "cells": 123, "mean_from_the_stack_with_no_layer": -0.672}, "r2SCAN": {"vacuum_step_hafnia_less_silica_eV": -1.484, "slab_gap_eV": 2.511, "highest_filled_state_shares": {"O": 0.55, "Si": 0.01, "Hf": 0.02, "Ag": 0.33, "Tl": 0.1}, "lowest_empty_state_shares": {"O": 0.32, "Si": 0.02, "Hf": 0.04, "Ag": 0.4, "Tl": 0.23}, "threshold_shift_V": 0.516, "largest_force_left_eV_per_angstrom": 0.091, "dopants": {"Ag": {"effective_coordination_number": 2.97, "oxygen_bond_angstrom": 2.251, "share_of_its_oxygens_on_Si": 0.45, "share_of_its_oxygens_on_Hf": 0.55}, "Tl": {"effective_coordination_number": 3.24, "oxygen_bond_angstrom": 2.583, "share_of_its_oxygens_on_Si": 0.31, "share_of_its_oxygens_on_Hf": 0.69}}, "Si_O_Si_bridges": 47, "oxygens_on_one_Si": 3, "O_O_bonds": 0}, "structure_from_the_learned_potentials": {"cell_angstrom": [10.5, 10.5, 29.0], "elements": "O O O Si O O Si O O Si Si Si O O Si Si O Si O Si O Si Si Si O O Si O Si O O O Si Si O O Si O O Si O O Si O O O O O O O O O O Si O Si Si O O Si O O O O O O O O Si O O O O Hf Hf O O O O O O O O Hf Hf O O Hf O O O Hf O O O O Hf Hf O O O O Hf O Hf O O O Hf O Hf Hf O O O O O Hf Hf Hf O O O Hf Hf O O Hf O Hf O O O Hf O Hf O O O O Hf O Hf O Ag Tl O Tl O Ag Ag O Tl Tl Ag O", "tags": "011011110011110001000010000011011101011110111101000011001110011110001010212112212221211212111111112222111222212212111221122122111222221121122211111111111111", "positions_angstrom": [[9.99, 1.163, 5.473], [7.505, 3.427, 9.979], [4.403, 8.131, 13.647], [6.334, 0.602, 7.262], [10.322, 8.316, 9.427], [10.011, 6.581, 14.395], [9.469, 6.496, 12.907], [0.926, 9.768, 11.332], [8.33, 4.993, 7.965], [7.31, 4.896, 9.229], [10.387, 1.76, 9.38], [4.706, 8.928, 10.0], [7.46, 1.245, 11.335], [10.168, 3.009, 10.419], [10.016, 8.405, 7.853], [2.273, 7.023, 7.083], [2.165, 5.665, 6.185], [6.893, 5.553, 12.023], [5.89, 4.426, 8.549], [10.462, 2.546, 6.262], [2.137, 4.033, 8.254], [7.879, 7.685, 6.039], [2.818, 4.559, 12.156], [8.198, 4.75, 6.348], [9.816, 9.944, 7.352], [5.176, 10.099, 6.71], [4.969, 8.501, 6.932], [7.59, 0.715, 6.244], [6.793, 2.709, 11.251], [7.195, 5.95, 10.442], [8.616, 7.689, 7.477], [3.645, 3.45, 12.986], [0.162, 4.328, 11.166], [10.101, 8.868, 10.921], [2.608, 6.528, 8.608], [7.801, 6.576, 12.93], [9.007, 10.452, 6.027], [1.313, 3.996, 12.251], [3.234, 4.715, 10.579], [7.7, 0.086, 10.154], [2.884, 1.062, 11.902], [3.49, 7.952, 6.488], [4.199, 7.048, 12.462], [10.128, 7.683, 12.027], [9.182, 0.746, 9.597], [4.586, 1.203, 13.923], [8.546, 9.016, 5.276], [9.553, 5.098, 12.048], [6.987, 0.029, 8.628], [0.841, 7.789, 7.132], [8.214, 6.169, 5.506], [1.482, 3.083, 5.901], [4.191, 7.736, 11.009], [4.11, 1.929, 12.549], [6.249, 7.796, 6.194], [5.566, 3.624, 7.15], [2.225, 5.177, 9.383], [5.407, 5.955, 12.457], [1.379, 1.167, 9.693], [2.477, 4.132, 6.669], [10.492, 2.224, 7.844], [7.013, 3.947, 12.361], [6.028, 9.635, 10.658], [3.357, 9.892, 9.942], [2.923, 6.066, 12.783], [5.664, 2.043, 7.463], [4.088, 3.887, 6.522], [4.992, 8.235, 8.521], [2.162, 0.197, 10.713], [6.736, 4.058, 6.102], [0.765, 5.366, 10.072], [9.41, 3.754, 5.918], [3.633, 0.434, 21.71], [9.003, 0.235, 19.576], [2.22, 5.691, 22.195], [7.772, 7.448, 17.995], [2.443, 9.375, 19.878], [8.841, 2.192, 23.675], [8.843, 9.188, 23.676], [2.65, 4.355, 17.928], [1.105, 0.441, 21.91], [6.356, 3.942, 21.91], [0.784, 9.192, 23.722], [6.374, 5.661, 18.259], [10.137, 0.44, 23.302], [2.446, 7.367, 18.187], [5.94, 9.572, 16.271], [2.222, 9.191, 22.196], [5.191, 2.027, 19.729], [8.842, 5.692, 23.678], [7.781, 3.984, 18.076], [9.097, 4.105, 19.608], [2.56, 2.207, 20.015], [7.458, 0.388, 18.219], [7.707, 5.694, 19.992], [10.267, 5.765, 20.028], [3.889, 7.47, 19.544], [6.612, 2.328, 18.329], [8.885, 7.435, 21.718], [3.591, 9.188, 23.668], [8.885, 0.436, 21.719], [0.783, 2.192, 23.723], [1.093, 9.036, 18.287], [4.939, 5.704, 19.801], [1.205, 5.658, 18.539], [6.357, 0.443, 21.91], [3.632, 3.938, 21.712], [1.104, 3.941, 21.907], [4.885, 7.441, 23.297], [10.203, 9.042, 19.883], [7.473, 9.192, 22.203], [2.22, 2.192, 22.195], [7.69, 9.089, 20.024], [6.031, 2.191, 23.724], [0.018, 3.978, 18.25], [2.454, 5.642, 20.127], [8.182, 2.199, 19.945], [4.884, 0.44, 23.296], [10.137, 3.94, 23.301], [4.925, 0.685, 15.864], [1.504, 9.418, 16.374], [1.106, 7.44, 21.909], [6.358, 7.442, 21.912], [3.791, 3.94, 19.531], [4.885, 3.94, 23.296], [6.032, 5.69, 23.724], [5.259, 3.916, 18.082], [6.455, 9.033, 18.192], [6.481, 5.558, 16.216], [7.472, 2.192, 22.202], [3.59, 2.189, 23.666], [3.592, 5.692, 23.667], [0.785, 5.69, 23.722], [10.137, 7.44, 23.301], [6.218, 2.019, 16.362], [9.088, 7.4, 19.613], [3.634, 7.436, 21.711], [5.215, 7.375, 17.972], [0.019, 0.422, 18.305], [8.882, 3.939, 21.719], [7.472, 5.692, 22.204], [6.031, 9.193, 23.723], [3.741, 0.585, 19.561], [10.45, 7.313, 17.978], [6.666, 8.857, 12.691], [4.123, 4.544, 15.755], [3.823, 0.762, 17.527], [8.043, 3.942, 15.322], [5.218, 2.292, 11.4], [8.758, 6.962, 16.072], [2.975, 8.718, 15.106], [8.543, 9.391, 11.015], [10.293, 9.34, 14.742], [1.142, 2.175, 16.903], [5.835, 7.355, 15.22], [4.977, 9.352, 19.525]]}, "structure_after_r2SCAN": {"cell_angstrom": [10.5, 10.5, 29.0], "elements": "O O O Si O O Si O O Si Si Si O O Si Si O Si O Si O Si Si Si O O Si O Si O O O Si Si O O Si O O Si O O Si O O O O O O O O O O Si O Si Si O O Si O O O O O O O O Si O O O O Hf Hf O O O O O O O O Hf Hf O O Hf O O O Hf O O O O Hf Hf O O O O Hf O Hf O O O Hf O Hf Hf O O O O O Hf Hf Hf O O O Hf Hf O O Hf O Hf O O O Hf O Hf O O O O Hf O Hf O Ag Tl O Tl O Ag Ag O Tl Tl Ag O", "tags": "011011110011110001000010000011011101011110111101000011001110011110001010212112212221211212111111112222111222212212111221122122111222221121122211111111111111", "positions_angstrom": [[9.99, 1.163, 5.473], [7.565, 3.429, 9.953], [4.567, 8.14, 13.579], [6.334, 0.602, 7.262], [10.32, 8.32, 9.426], [10.166, 6.178, 14.196], [9.518, 6.402, 12.768], [0.956, 9.751, 11.347], [8.33, 4.993, 7.965], [7.31, 4.896, 9.229], [10.407, 1.68, 9.35], [4.749, 8.895, 10.004], [7.447, 1.235, 11.323], [10.279, 2.894, 10.437], [10.016, 8.405, 7.853], [2.273, 7.023, 7.083], [2.165, 5.665, 6.185], [6.934, 5.523, 12.009], [5.89, 4.426, 8.549], [10.462, 2.546, 6.262], [2.137, 4.033, 8.254], [7.879, 7.685, 6.039], [2.804, 4.602, 12.153], [8.198, 4.75, 6.348], [9.816, 9.944, 7.352], [5.176, 10.099, 6.71], [4.969, 8.501, 6.932], [7.59, 0.715, 6.244], [6.816, 2.712, 11.202], [7.166, 5.95, 10.428], [8.616, 7.689, 7.477], [3.635, 3.446, 12.908], [0.171, 4.282, 11.094], [10.124, 8.862, 10.924], [2.608, 6.528, 8.608], [7.868, 6.547, 12.88], [9.007, 10.452, 6.027], [1.277, 4.096, 12.262], [3.212, 4.738, 10.576], [7.688, 0.056, 10.157], [2.882, 1.108, 11.802], [3.49, 7.952, 6.488], [4.286, 7.027, 12.448], [10.174, 7.658, 12.01], [9.182, 0.702, 9.596], [4.728, 1.221, 13.707], [8.546, 9.016, 5.276], [9.472, 5.056, 11.832], [6.987, 0.029, 8.628], [0.841, 7.789, 7.132], [8.214, 6.169, 5.506], [1.482, 3.083, 5.901], [4.272, 7.675, 10.982], [4.137, 1.968, 12.395], [6.249, 7.796, 6.194], [5.566, 3.624, 7.15], [2.222, 5.179, 9.368], [5.455, 5.903, 12.474], [1.386, 1.026, 9.577], [2.477, 4.132, 6.669], [10.492, 2.224, 7.844], [7.034, 3.912, 12.344], [6.075, 9.608, 10.644], [3.396, 9.841, 9.96], [2.979, 6.096, 12.79], [5.664, 2.043, 7.463], [4.088, 3.887, 6.522], [4.992, 8.235, 8.521], [2.182, 0.156, 10.668], [6.736, 4.058, 6.102], [0.743, 5.332, 10.005], [9.41, 3.754, 5.918], [4.293, 0.779, 21.355], [9.648, 0.607, 19.219], [2.88, 6.036, 21.84], [8.401, 7.82, 17.663], [3.061, 9.65, 19.597], [9.501, 2.537, 23.32], [9.503, 9.533, 23.321], [3.287, 4.724, 17.56], [1.765, 0.786, 21.555], [7.016, 4.287, 21.555], [1.443, 9.537, 23.367], [7.0, 5.974, 17.943], [10.797, 0.785, 22.947], [3.074, 7.765, 17.788], [6.399, 9.854, 15.987], [2.881, 9.536, 21.84], [5.822, 2.179, 19.256], [9.502, 6.037, 23.322], [8.411, 4.284, 17.716], [9.724, 4.433, 19.239], [3.203, 2.569, 19.683], [8.17, 0.708, 17.772], [8.353, 6.031, 19.63], [10.904, 6.102, 19.664], [4.501, 7.826, 19.184], [7.223, 2.612, 17.938], [9.544, 7.78, 21.362], [4.251, 9.534, 23.313], [9.545, 0.781, 21.364], [1.443, 2.537, 23.368], [1.705, 9.41, 17.921], [5.555, 6.056, 19.464], [1.823, 6.016, 18.165], [7.017, 0.788, 21.554], [4.292, 4.283, 21.357], [1.764, 4.286, 21.552], [5.544, 7.786, 22.942], [10.841, 9.397, 19.482], [8.133, 9.537, 21.848], [2.879, 2.537, 21.84], [8.331, 9.453, 19.676], [6.691, 2.536, 23.368], [0.648, 4.326, 17.888], [3.079, 6.007, 19.753], [8.78, 2.53, 19.605], [5.544, 0.785, 22.94], [10.797, 4.285, 22.946], [5.192, 0.822, 15.624], [1.638, 9.775, 15.946], [1.766, 7.785, 21.554], [7.018, 7.787, 21.557], [4.383, 4.307, 19.171], [5.544, 4.286, 22.941], [6.691, 6.036, 23.369], [5.904, 4.235, 17.82], [7.087, 9.382, 17.884], [7.119, 5.841, 15.911], [8.131, 2.537, 21.847], [4.25, 2.534, 23.31], [4.252, 6.037, 23.312], [1.444, 6.035, 23.366], [10.797, 7.785, 22.946], [6.417, 2.209, 16.131], [9.734, 7.741, 19.257], [4.294, 7.782, 21.355], [5.865, 7.709, 17.664], [0.714, 0.866, 18.054], [9.542, 4.284, 21.364], [8.132, 6.037, 21.849], [6.691, 9.538, 23.368], [4.283, 0.877, 19.231], [11.074, 7.661, 17.63], [6.806, 8.959, 12.722], [4.899, 4.628, 15.392], [3.984, 0.777, 17.216], [8.75, 4.108, 15.045], [5.217, 2.358, 11.232], [9.282, 7.294, 15.746], [3.095, 8.942, 14.793], [8.567, 9.388, 11.048], [10.291, 9.822, 14.59], [1.715, 2.537, 16.483], [6.234, 7.645, 15.085], [5.594, 9.698, 19.181]]}, "run_times": ["melt and quench of 2 cells with the learned potential PET-MAD, 64 runs (156 atoms): 1,989 to 6,281 s each on 4 vCPUs (AMD EPYC, Intel Xeon).", "r²SCAN relaxation, 124 runs (156 atoms): 122 to 889 s each on 16 vCPUs (AMD EPYC, Intel Xeon).", "HSE06 single point, 4 runs (156 atoms): 450 to 810 s each on 16 vCPUs (AMD EPYC, Intel Xeon)."]}